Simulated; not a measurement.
{"formula": "Sr5Ti5O13", "space_group": "P-1", "property": "Bader charges", "method": {"name": "r²SCAN+U (U = 1.4 eV on Ti), with Bader's analysis of the density", "program": "our DFT code", "known_error": "In our tests on over 100 crystals, our DFT code's and VASP's mean charges of an element differed by 0.01 e in the median, and by about 0.3 e at most, in perchlorates, where our DFT code's match a calculation with all the electrons."}, "notes": ["Sites are numbered by element in the order of the structure's list, and are given only where an element's atoms differ by 0.05 e or more.", "A Bader charge is not an oxidation state: in a salt it's usually smaller, and in an alloy it also counts how the atoms share the space.", "Our own script averages the atoms' charges, and gives any maximum of the density on a bond between two like atoms of a non-metal or metalloid to those atoms.", "The remaining notes are on the crystal's structure and ground state.", "r²SCAN+U can choose the wrong magnetic order, or give one to a crystal that really has none.", "A U can give moments to a compound with one d electron that really has none, as it does the metal SrVO₃, and VO₂, whose ions really pair."], "caution": "The crystal's structure or ground state is in some doubt; see the notes after the results.", "values": {"mean_charges_e": {"Sr": 1.59, "Ti": 2.0, "O": -1.38}, "charges_of_unlike_sites_e": {"Ti1": 2.34, "Ti2": 2.06, "Ti3": 1.76, "O1": -1.38, "O2": -1.36, "O3": -1.4, "O4": -1.39, "O5": -1.39, "O6": -1.39, "O7": -1.35}, "mean_basin_volumes_Å3": {"Sr": 16.2, "Ti": 9.8, "O": 13.3}}, "structure": {"cell": {"a": 5.581, "b": 6.809, "c": 8.735, "alpha": 76.15, "beta": 71.01, "gamma": 90.85}, "sites": [["Sr", "1a", 0, 0, 0], ["Sr", "2i", 0.2012, 0.8026, 0.6022], ["Sr", "2i", 0.4007, 0.5832, 0.1992], ["Ti", "1c", 0, 0.5, 0], ["Ti", "2i", 0.207, 0.2916, 0.6072], ["Ti", "2i", 0.3953, 0.0988, 0.1952], ["O", "1h", 0.5, 0.5, 0.5], ["O", "2i", 0.0959, 0.4356, 0.7808], ["O", "2i", 0.1243, 0.8724, 0.2913], ["O", "2i", 0.1952, 0.289, 0.0804], ["O", "2i", 0.2679, 0.2133, 0.4014], ["O", "2i", 0.3035, 0.7034, 0.9163], ["O", "2i", 0.38, 0.0973, 0.7026]], "relaxed_in": "r²SCAN+U (U = 1.4 eV on Ti)", "starting_structure": "a calculated one from the Materials Project"}, "ground_state": {"method": "r²SCAN+U", "program": "our DFT code", "energy_above_hull_meV_per_atom": 62, "magnetic_order": "antiferromagnetic"}, "notes_on_the_results": {"notes": ["The remaining notes are on the crystal's structure and ground state.", "The lowest calculated mixture of competing phases rests on the fitted energy of Ti, with which that metal's compounds are usually off by 0.1 eV for each of its atoms, and seldom by over 0.3. Alloys and other metal-rich compounds of Ti are left out in r²SCAN+U, and one of them might lower the mixture."]}, "run_times": {"this_property": ["Our DFT code, r²SCAN+U single point with Bader charges (46 atoms, 72 k-points, spin-polarised): 1.8 min on 16 vCPUs (AMD EPYC)."]}}